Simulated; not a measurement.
{"formula": "Ba2NdCu3O6", "space_group": "P4/mmm", "property": "magnetic moments under pressure", "method": {"name": "r²SCAN, from cells of slightly less and more volume with the shape and atoms relaxed, at 0 K", "program": "our DFT code", "known_error": "In our tests of r²SCAN on three strongly magnetic metals, the net moment's fall with pressure was within 12% of the measured one in two of them, but three times too small in YFe₂, and in 29 crystals whose d ln m/d ln V was 1 or more, another meta-GGA found no magnetic order in half, and typically differed by a factor of two in the rest; none of those tests used our PAW files with 4f in the core."}, "notes": ["The remaining notes are on the crystal's structure and ground state.", "Nd is calculated as trivalent, with its 4f electrons held in the core, so their moment and levels are left out. Its PAW file is pslibrary's, regenerated with an added f projector that was set by agreement with VASP.", "Without a U, r²SCAN can turn an insulating oxide or halide with moments into a metal.", "r²SCAN can give a metal moments that are too large, or that the real one lacks, and can choose the wrong order."], "caution": "Some of these results are doubtful; see the notes after them.", "values": {"log_moment_slope_with_log_volume": null, "hydrostatic_bulk_modulus_GPa": 96.3}, "structure": {"cell": {"a": 3.889, "c": 11.931}, "sites": [["Ba", "2g", 0, 0, 0.3091], ["Nd", "1a", 0, 0, 0], ["Cu", "1d", 0.5, 0.5, 0.5], ["Cu", "2h", 0.5, 0.5, 0.1441], ["O", "2h", 0.5, 0.5, 0.3495], ["O", "4i", 0, 0.5, 0.1288]], "relaxed_in": "r²SCAN", "starting_structure": "a calculated one from the Materials Project"}, "ground_state": {"method": "r²SCAN", "program": "our DFT code", "energy_above_hull_meV_per_atom": 0, "magnetic_order_without_4f_moments": "antiferromagnetic"}, "notes_on_the_results": {"notes": ["With 2% less and more volume (steps of 0.02 in ln V), and the shape and atoms relaxed, in the same magnetic order, the pressure changes by +2.06 and −1.79 GPa, which is a bulk modulus of 96.3 GPa. Each 1% of volume changes a by 0.20% and c by 0.60%.", "The integral of the spin density's size, which is 0.11 μB per atom, changes by +0.51% when squeezed and by −1.55% when stretched. Those make no single slope, as where the spin state changes. The squeezed side alone gives a d ln m/d ln V of −0.26 and the stretched side −0.78, and neither counts as a result."]}, "run_times": {"this_property": ["Our DFT code, r²SCAN relaxation in a fixed cell, 5 runs (24 atoms, 294 k-points, spin-polarised): from 43 s (2 steps) to 90 s (5 steps) on 16 vCPUs (AMD EPYC), summing to 5.4 min."]}}